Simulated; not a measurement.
{"formula": "Tl2HgPaBr6", "space_group": "P1", "property": "magnetic ground state among collinear orders", "method": {"name": "r²SCAN+rVV10", "program": "dft", "known_error": "On compounds of Ce, Yb and the actinides in our tests, it told rightly whether a magnet has a net moment or is an antiferromagnet in 29 of 41, and gave moments to 30 of 43 that have no magnetic order. Its competing phases and elements may have used any of our builds. Put on one zero, their energies agreed within 0.13 meV per atom in nine of ten, but about one magnetic run in fifty ended in another state."}, "notes": ["The moments are spins alone, and a site's is that within a sphere whose radius is about 0.4 of its atom's shortest bond.", "The values with spin–orbit coupling rest on a further run, with no atom moved and the spins started along c. All the others leave it out.", "Few compounds of Pa have been made, so a missing competing phase is likelier than usual.", "A partly filled 5f shell has several states in r²SCAN, and a calculation can end in one that is up to 0.1 eV per atom above the lowest, with another gap and another ranking of the magnetic orders.", "The moments on protactinium are the spins alone, without the orbital moment, which opposes the spin and is usually as large or larger. The real moments on protactinium, and their order, may be quite different, or they may vanish.", "r²SCAN puts the filled 5f levels of protactinium too high and the empty ones too low, so the real gap may be much wider than r²SCAN's, as it was by 1.5 to 2 eV in our tests of three dioxides.", "With spin–orbit coupling a gap in r²SCAN+rVV10 is usually too narrow, so it needn't be nearer the real one than the gap without."], "caution": "Some of these results are doubtful; see the notes after them.", "structure": {"cell": {"a": 6.675, "b": 9.403, "c": 7.57, "alpha": 68.76, "beta": 63.51, "gamma": 59.39}, "sites": [["Tl", "1a", 0, 0, 0], ["Tl", "1a", 0.6208, 0.2956, 0.6854], ["Hg", "1a", 0.4147, 0.2534, 0.1929], ["Pa", "1a", 1.0069, 0.7175, 0.6017], ["Br", "1a", 0.2805, 0.654, 0.8388], ["Br", "1a", 0.4494, 0.556, 0.3171], ["Br", "1a", 0.5893, -0.0818, 0.8754], ["Br", "1a", 0.7566, 0.7716, 0.3604], ["Br", "1a", 1.0066, 0.3971, 0.7929], ["Br", "1a", 1.0586, 0.0213, 0.3889]], "relaxed_in": "r²SCAN+rVV10", "starting_structure": "a calculated one from the Alexandria database"}, "values": {"magnetic_order": "ferromagnetic", "kind_of_order_is_decided_in_this_method": false, "net_moment_μB_per_formula_unit": 1.0, "magnetisation_T": 0.032, "site_moments_μB": {"Pa": 0.96}, "with_spin_orbit": {"sizes_of_spin_moments_μB": {"Pa": 0.88}, "net_spin_moment_μB_per_formula_unit": 0.93}, "without_it_on_the_same_k_points": {"sizes_of_spin_moments_μB": {"Pa": 0.96}, "net_spin_moment_μB_per_formula_unit": 1.0}, "list_of_orders": [{"order": "parallel spins", "energy_meV_per_magnetic_atom": 0}, {"order": "spins opposed in none of the Pa–Pa pairs at 6.67 Å, all at 7.54 Å and all at 8.31 Å", "energy_meV_per_magnetic_atom": 0.0}, {"order": "spins opposed in none of the Pa–Pa pairs at 6.67 Å, all at 7.54 Å and none at 8.31 Å", "energy_meV_per_magnetic_atom": 0.0}, {"order": "spins opposed in none of the Pa–Pa pairs at 6.67 Å, none at 7.54 Å and all at 8.31 Å", "energy_meV_per_magnetic_atom": 0.0}, {"order": "spins opposed in all of the Pa–Pa pairs at 6.67 Å, none at 7.54 Å and none at 8.31 Å", "energy_meV_per_magnetic_atom": 0.2}]}, "ground_state": {"method": "r²SCAN+rVV10", "program": "dft", "energy_above_hull_meV_per_atom": 80}, "notes_on_the_results": {"notes": ["By their coarse meshes of k-points, the list's energies can be several meV off.", "The lowest orders that were compared lie within 1 meV per magnetic atom of each other, so in this method the crystal would order only below about 10 K, if at all, unless other pairs of spins couple more strongly.", "The crystal's relaxation moved far from the starting structure.", "The magnetic order is undecided, since the lowest states are too close to rank with confidence. One of them has opposed spins and no net moment, and the values are for another.", "This is the lowest state found from 13 collinear starts. The list's distances and energies, per Pa, are from rougher runs with fewer k-points, on the structure relaxed from parallel spins. With the full k-points, and relaxed only where that promised a gain, the best other state lies within 0.1 meV per Pa of it. The gap depends on the order: in r²SCAN+rVV10 and on the same k-points, another state, with opposed spins and no net moment, has a gap that is 0.05 eV wider. The list leaves out further states, from +0.2 up."]}}